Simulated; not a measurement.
{"film": "amorphous Al₂O₃", "guest": "Sn", "method": "Plane-wave PAW DFT in our DFT code, at Γ, in fixed periodic cells with one added atom of the guest. Many starts were proposed by a learned potential, and r²SCAN found every structure here, with a cutoff of 330 eV, coarse grids and a held total spin. Energies are single points at those structures, with a free spin and the program's search for lower electronic states, in r²SCAN, r²SCAN+rVV10 and PBEsol at 570 eV, and in HSE06 and DD-PBE0 at 510 eV. (The cutoffs are smooth, and the program's warnings quote their upper ends, 10% higher.) Another method may prefer another site, spin or path than r²SCAN's. DD-PBE0 is PBE0 with 1/ε∞ of exact exchange, here 0.36. A full shell with a wide gap was tested for a magnetic state only in r²SCAN. There is no spin–orbit coupling, and no thermal or zero-point term. A cell's highest filled and lowest empty Kohn–Sham levels are given where they lie at the guest, shifted for its images, which can put them outside the gap.", "cells": "The film is modelled by 6 periodic cells, with no surface, which were chosen from 8 for a low energy and a wide gap. First the learned potential PET-MAD-S 1.6 quenched them from the melt at a median rate of about 60 K/ps, with springs to keep hot anions from pairing. r²SCAN, in an earlier build of our DFT code, then aged each by keeping whichever of over 100 local disturbances lowered it, and r²SCAN+rVV10 relaxed it to zero stress. This record uses 4 of them.", "check_against_measurements": "We found no measured energy of solution or charge level to check these against. Ten ions' bonds in silica, two silicate glasses and As₂Se₃ were a mean of 3.7% from those in X-ray absorption, and mostly too long, which missed our mark of 3%. The measured ions have compensating charges nearby, which these lack, and six are in a glass of another composition.", "known_errors": "Cells scatter by a median 0.14 eV, and in 10 trials another seed's first search moved the stablest energy by a mean of 0.15 eV (each about 6% of a typical one), and at worst by 0.65 eV. In cells four times as large, 9 energies at charge +1 moved by a mean of 0.02 eV (about 1%), 16 at +2 by 0.10 eV (2%), and 10 at higher charges by 0.25 eV (5%), and at worst by 0.53 eV. About a tenth of charged sites have a potential that is centred away from the guest, and can be further off. VASP's r²SCAN, at the same structures, differed from 21 energies of solution by a mean of 0.04 eV (1.5%). A search twice as hard found a site over 0.1 eV lower for 16 of 81 charges, and ended that much higher for 3. Real films have rarer and deeper sites, and other defects, than a few small cells do, and their density may differ.", "film_alone": {"atoms_in_a_cell": {"Al": 44, "O": 66}, "density_g_per_cm3": 3.18, "r²SCAN_permittivity_at_Γ_as_a_median_of_three_cells": {"static": 7.99, "optical": 2.79}, "gap_at_Γ_eV": {"r²SCAN": 4.46, "r²SCAN+rVV10": 4.38, "PBEsol": 3.7, "HSE06": 5.53, "DD-PBE0": 7.41}}, "definitions": "An energy of solution is that of moving one atom from its own crystal (white (β) Sn, relaxed in each semilocal method on a dense mesh), or from the vacuum, to the lowest site found in a cell. Any electrons go to or from the middle of that method's gap. A real contact sets another Fermi level, and each eV higher adds the charge × 1 eV, so a negative energy needn't mean that the metal dissolves. A charge is the whole cell's, and needn't be the guest's oxidation state. Its images are corrected by Kumagai and Oba's scheme. Charges from 0 to +4 were tried. A learned potential relaxed over 100 starts in a cell, in its voids and its bonds, and at each charge r²SCAN relaxed the lowest few and some others. In cell 1 r²SCAN also started from low sites found there for Tl, Sb and Au. In cell 2 r²SCAN also started from low sites found there for Ti, Mg and Fe. In cell 3 r²SCAN also started from low sites found there for Mo, Rh and V. In cell 4 r²SCAN also started from low sites found there for Y, Zr and Hf. The guest replaces no atom, so a slow reaction with the film could end lower. A charge has values only if r²SCAN leaves no loose electron, hole or spin in the film in at least half of the cells, though the film's own bonds may take up or give a pair of electrons. A level under 0 or over the gap lies in a band. Two of the film's atoms count as bonded up to 0.33 Å over their covalent radii's sum, unless both are Si, Ge, B or P and they share two or more N, O or C neighbours. A bond is listed as broken or made only if their distance also changes by over 0.5 Å, and a metal's contacts with metals, Si or Ge aren't listed.", "references'_moments_μB": {"the_free_atom": 2.0}, "methods_agree_on": {"the_sign_from_its_crystal": true, "the_sign_from_the_free_atom": true}, "doubts": ["Some of these results are doubtful; see the notes after them."], "notes_on_the_results": {"doubts": ["At charge +1 in cell 2, in r²SCAN, r²SCAN+rVV10, PBEsol, HSE06 and DD-PBE0, an electron lies in the film, away from the guest.", "At charge +1 in cell 2, the program questions the state or energy in HSE06 and DD-PBE0 (gap_may_close).", "At charge +1 in cell 4, in r²SCAN, r²SCAN+rVV10, PBEsol, HSE06 and DD-PBE0, an electron lies in the film, away from the guest.", "At charge +1 in cell 4, the program questions the state or energy in HSE06 and DD-PBE0 (gap_may_close).", "At charge +1, the cells' sites rank quite differently in PBEsol than in r²SCAN, so the mean there is probably too high, and its levels unsure.", "At charge +2, the cells' sites rank quite differently in PBEsol than in r²SCAN, so the mean there is probably too high, and its levels unsure.", "At charge +3, the cells' sites rank quite differently in PBEsol than in r²SCAN, so the mean there is probably too high, and its levels unsure.", "At charge +4, the cells' sites rank quite differently in PBEsol than in r²SCAN, so the mean there is probably too high, and its levels unsure."]}, "run_times": ["the guest's starting places, by geometry alone, 4 runs: 8 to 9 s each on 4 vCPUs (Intel Xeon).", "relaxations with a learned potential, and not DFT, 40 runs (111 atoms): 3 to 46 s each on one shared H100.", "relaxations at each charge, in r²SCAN at the searches' cutoff, in our DFT code, 4 runs (111 atoms): 1,658 to 2,183 s each on 8 vCPUs (AMD EPYC, Intel Xeon).", "relaxations at each charge, in r²SCAN at the searches' cutoff, in our DFT code, 26 runs (111 atoms): 97 to 934 s each on 4 vCPUs (AMD EPYC, AMD EPYC 9755).", "single points in r²SCAN, then r²SCAN+rVV10, then PBEsol, with the search for lower states, in our DFT code, 24 runs (110 to 111 atoms): 32 to 433 s each on 8 vCPUs (AMD EPYC, AMD EPYC 9755, Intel Xeon).", "single points in HSE06, then DD-PBE0, with the search for lower states, in our DFT code, 12 runs (110 to 111 atoms): 12 to 22 s each on one H200.", "relaxations of the film with the guest taken out, in r²SCAN at the searches' cutoff, in our DFT code, 13 runs (110 atoms): 130 to 316 s each on 4 vCPUs (AMD EPYC, AMD EPYC 9755).", "single points in r²SCAN, with the search for lower states, in our DFT code, 13 runs (110 atoms): 75 to 186 s each on 8 vCPUs (AMD EPYC, AMD EPYC 9755).", "single points in HSE06, then DD-PBE0, with the search for lower states, in our DFT code, 4 runs (111 atoms): 140 to 1,064 s each on 16 vCPUs (AMD EPYC 9755, Intel Xeon).", "single points in HSE06, then DD-PBE0, with the search for lower states, in our DFT code, 8 runs (111 atoms): 13 to 28 s each on one H100.", "the free atom in r²SCAN, in our DFT code (1 atoms): 185 s on 8 vCPUs (AMD EPYC).", "the free atom in r²SCAN+rVV10, in our DFT code (1 atoms): 380 s on 8 vCPUs (AMD EPYC).", "the free atom in PBEsol, in our DFT code (1 atoms): 100 s on 8 vCPUs (AMD EPYC).", "the free atom in HSE06, in our DFT code (1 atoms): 107 s on 8 vCPUs (AMD EPYC).", "the free atom in DD-PBE0, in our DFT code (1 atoms): 94 s on 8 vCPUs (AMD EPYC).", "the guest's own crystal, relaxed in r²SCAN, in our DFT code (4 atoms): 27 s on 8 vCPUs (AMD EPYC).", "the guest's own crystal, relaxed in r²SCAN+rVV10, in our DFT code (4 atoms): 42 s on 8 vCPUs (AMD EPYC).", "the guest's own crystal, relaxed in PBEsol, in our DFT code (4 atoms): 17 s on 8 vCPUs (AMD EPYC)."]}